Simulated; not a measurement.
{"formula": "MgF2", "space_group": "P4_2/mnm", "property": "effective masses", "method": {"name": "r²SCAN without spin–orbit coupling or phonons, as the bare bands' conductivity masses, averaged over each edge's carriers at 300 K", "program": "The DFT code and BoltzTraP2 26.3.1", "known_error": "We have no test on bands as narrow as its holes', whose masses depend strongly on the functional, and whose real carriers often hop as small polarons, while in our tests the electrons' masses of 12 semiconductors were 8% off HSE06's."}, "notes": ["A carrier's mass is the harmonic mean over directions.", "The distance to the next band is the least at one k-point, among the states within 0.1 eV of the edge.", "The remaining notes are on the crystal's structure and ground state.", "The gap of a halide in r²SCAN is typically 25 to 35% too narrow, by our tests."], "structure": {"cell": {"a": 4.622, "c": 3.046}, "sites": [["Mg", "2a", 0, 0, 0], ["F", "4f", 0.303, 0.303, 0]], "relaxed_in": "r²SCAN", "starting_structure": "a calculated one from the Materials Project"}, "values": {"electron_mass_mₑ": 0.54, "electron_masses_by_direction_mₑ": {"in the ab plane": 0.55, "along c": 0.52}, "electron_density_of_states_mass_mₑ": 0.54, "effective_density_of_conduction_states_at_300_K_per_cm3": 9.9e+18, "conduction_bottom_at": "Γ", "distance_to_the_next_conduction_band_eV": 5.0, "hole_mass_mₑ": 3.3, "hole_masses_by_direction_mₑ": {"in the ab plane": 3.1, "along c": 3.7}, "hole_density_of_states_mass_mₑ": 3.1, "effective_density_of_valence_states_at_300_K_per_cm3": 1.4e+20, "valence_top_at": "Γ", "distance_to_the_next_valence_band_eV": 0.25}, "ground_state": {"method": "r²SCAN", "program": "dft", "energy_above_hull_meV_per_atom": 0, "magnetic_order": "none"}, "notes_on_the_results": {"notes": ["The remaining notes are on the crystal's structure and ground state.", "The crystal's relaxation began in space group Pnnm with 6 atoms in the primitive cell, and ended within 0.03 Å of the higher symmetry of space group P4_2/mnm."]}, "run_times": {"this_property": ["r²SCAN single point with band energies, 5 runs (6 atoms, 128 k-points): from 4 s (bands at 49 k-points) to 7 s (bands at 320 k-points) on 4 vCPUs, summing to 30 s.", "BoltzTraP2, band interpolation and Boltzmann transport (6 atoms, 4 bands, 221 irreducible k-points): 11 s on 4 vCPUs (AMD EPYC).", "Together these used 2.7 vCPU-minutes."]}}